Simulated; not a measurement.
{"film": "amorphous In–Ga–Zn oxide (In:Ga:Zn = 4:2:3)", "defect": "one H in an oxygen vacancy", "method": "Plane-wave PAW DFT in VASP 6.6.1, with the potentials In_d, Ga_d_GW, Zn, O and H, at 450 eV, in a periodic amorphous cell of about 72 metal atoms, made self-consistent at the one k-point (¼, ¼, ¼). Each run begins with a rough one in PBEsol, which in a charged cell gives a BRMIX warning, as it starts from neutral atoms. Every run is a single point at a structure that r²SCAN relaxed in our DFT code, in a cell that a learned potential had quenched. A defect's structure is a minimum from a search about one site. It needn't be the lowest there, nor its charge the stable one. The cell has one defect for about 100 O, and a uniform background cancels any charge. Its O are matched to the perfect film's by the least movement, which also names any vacant site, and a distance from the defect is from the nearest of that site and its H. r²SCAN and LAK are meta-GGAs, and HSE06 is a screened hybrid. A hyperfine coupling, as ESR or ENDOR sees it, is between the cell's one unpaired electron and a nucleus, with the atoms at rest, scalar relativity and no spin–orbit coupling. It has an isotropic (Fermi contact) part and a dipolar one, and its principal values include both. The core's polarisation is included for O, and left out for the metals. The nuclear g-factors are 5.586 for ¹H, −0.758 for ¹⁷O, 1.231 for ¹¹⁵In, 1.344 for ⁶⁹Ga and 0.350 for ⁶⁷Zn, from PySCF's table. An atom's spin is that within its own sphere, so the atoms' spins add up to less than one, and H's small sphere holds only about 37% of a neutral H atom's. The spread is the share of the atoms over which the spin lies, by the participation ratio of their spins' sizes. The pattern's standard deviation is that in field of all the ESR lines together, resolved splittings included, from the couplings of all the cell's In, Ga and H, taken as those isotopes, over all directions, at a g of 2 and in a much greater field. It isn't one line's width, and where one nucleus gives most of it, ESR may see separate lines. In, Ga and Zn count as bonded to O within 2.65, 2.35 and 2.5 Å, and to H within 2.45, 2.2 and 2.25, and H to O within 1.3.", "film's_making": "The film is modelled by 6 cubic, periodic and stoichiometric cells of 168 atoms, with no surface and no hydrogen of their own. A learned potential cooled each from a melt, at 10 K/ps from 1,900 to 700 K, at no pressure. 2 more of this film's cells were dropped for beginning to crystallise. r²SCAN relaxed the cells to zero pressure, though a cube keeps a shear stress of about 1 GPa, and aged them: it put a vacancy (neutral, and +2) or a proton at each O, or a hydride beside each metal atom, relaxed, undid that and relaxed again, and kept any form that was over 0.04 eV lower with no O–O or metal–metal bond. A wider search can still find lower ones. A sputtered or ALD film isn't made so, and its structure may differ.", "known_errors": "Such a form is almost never the stable one, and many sites have none. Of about 2,100, 99% lay over the mean of the two neighbouring charges in HSE06, and a neutral H atom by 1.7 to 3.2 eV. In eight small radicals in r²SCAN, each element's largest principal values were on average within 3% of those of PySCF with all electrons. In another, whose spin lies in a p orbital of O, r²SCAN's isotropic part there was 50% too large, and HSE06's 4%. At a Zn with spin in its d shell, the core's term that is left out can exceed the isotropic coupling. In six defects' cells in r²SCAN, four k-points moved the largest isotropic coupling by at most 3%, though in three the gap closed, so a larger cell, which wasn't tried, might not hold the electron so. LAK's and HSE06's values are at r²SCAN's structure, and would differ at their own. No second code has repeated a film.", "lab_check": "Against the largest principal values at ten nuclei, of interstitial Zn in ZnSe, H in CaF₂, muonium in MgO and the radicals ZnH, GaO and InO, HSE06's median miss was 5%, with eight within 30%, which passes our bars of 15% and three quarters. r²SCAN's was 5%, and LAK's 6%. But the only Ga and In among them, in GaO and InO, were 46 and 68% too small in HSE06, 30 and 44% in r²SCAN, and 10 and 12% in LAK. We found no measured coupling of a vacancy, or in a film.", "series": "Hyperfine couplings: single H atoms in oxygen vacancies in amorphous In–Ga–Zn oxide (In:Ga:Zn = 4:2:3)", "cell": {"name": "cell 3, site 149", "atoms_with_no_defect": "In32 Ga16 Zn24 O96", "side_Å": 13.0, "film's_density_g/cm³": 6.04}, "charge": "0", "hydrogen_is": "H on metal", "metals_about_the_vacant_site_in_the_perfect_film": "InGaZn2", "atoms_within_4_Å_of_the_defect_or_described_below,_by_their_numbers_in_this_cell,_xyz_in_Å": "the vacant site: 0.17 -3.41 -0.75; H 167: 0.00 0.00 0.00; Ga 44: -1.49 -0.53 -0.04; In 30: -1.21 -3.63 -1.71; In 8: 1.92 -4.78 -0.58; Zn 60: 1.07 -0.27 1.97; In 14: -0.08 -3.10 1.48; O 135: 2.40 -3.16 -1.81; O 96: 1.51 -1.81 0.83; O 103: -0.12 1.27 2.26; Zn 55: 0.22 0.43 -2.57; In 21: -0.67 2.49 0.50; O 77: -2.42 1.09 0.13; O 121: -1.59 -1.53 -1.57; O 158: 0.45 2.19 -1.65; O 165: 2.10 -0.03 -2.00; Zn 69: 2.37 -1.51 -0.85; O 111: 0.57 -6.27 -0.09; O 108: 1.66 -4.36 1.65; O 164: -2.03 -1.76 1.29; O 126: -0.48 -3.69 -3.70; O 120: -2.99 -3.84 -0.57; O 150: -1.54 -5.73 -2.34; O 127: 1.96 -5.70 -2.62; O 148: -1.84 1.13 -2.69; O 92: 2.84 0.67 2.00; O 83: 0.14 -1.65 3.15; O 105: 1.31 3.24 0.93; Zn 70: -1.03 6.14 -0.84; In 3: 2.38 2.65 -0.96; O 160: -0.90 -4.51 2.68; In 12: 0.05 -5.73 -3.86; O 75: 3.87 -4.49 0.24; In 24: 1.69 5.35 0.94", "about_this_form": ["A wider search in r²SCAN has since found a lower form at this site and charge.", "The perfect film here is a lower form of the cell, to which the search for this defect led."], "electrons": "one more than O²⁻, OH⁻, H⁻ and H₂ need", "spin's_spread": {"r²SCAN": 0.063, "LAK": 0.059, "HSE06": 0.053}, "atom_with_the_most_spin_in_its_sphere": {"r²SCAN": "In 30", "LAK": "In 30", "HSE06": "In 30"}, "nuclei,_which_are_any_H_and_the_atoms_with_the_most_spin_or_contact_density": [{"nucleus": "¹H of atom 167", "neighbours_(and_how_many_O_each_metal_has)": "Ga at 1.59 Å (3 O); nearest O at 2.50 and 2.60 Å", "spin_in_s,_p_and_d": {"r²SCAN": "0.002 0.000 0.000", "LAK": "0.001 0.000 0.000", "HSE06": "0.002 0.000 0.000"}, "isotropic_coupling_MHz": {"r²SCAN": 6.9, "LAK": 4.6, "HSE06": 6.1}, "principal_values_MHz": {"r²SCAN": [5.7, 6.3, 8.7], "LAK": [3.4, 4.0, 6.5], "HSE06": [4.8, 5.3, 8.0]}}, {"nucleus": "¹¹⁵In of atom 30", "neighbours": "O at 2.11, 2.13, 2.14 and 2.22 Å; nearest metal Ga at 3.14 Å", "from_the_defect_Å": 1.69, "in_the_perfect_film": "O at 2.11, 2.12, 2.12, 2.17, 2.20 and 2.47 Å; nearest metal Ga at 3.03 Å", "moved_from_there_Å": 0.44, "spin_in_s,_p_and_d": {"r²SCAN": "0.074 0.075 0.009", "LAK": "0.078 0.084 0.007", "HSE06": "0.086 0.076 0.010"}, "isotropic_coupling_MHz": {"r²SCAN": 2253, "LAK": 2249, "HSE06": 2384}, "principal_values_MHz": {"r²SCAN": [2171, 2174, 2415], "LAK": [2160, 2163, 2425], "HSE06": [2297, 2299, 2558]}}, {"nucleus": "¹¹⁵In of atom 14", "neighbours": "O at 2.02, 2.15, 2.15, 2.23 and 2.37 Å; nearest metal Zn at 2.96 Å", "from_the_defect_Å": 2.27, "in_the_perfect_film": "O at 2.04, 2.10, 2.15, 2.24, 2.27 and 2.41 Å; nearest metal Zn at 2.98 Å", "moved_from_there_Å": 0.23, "spin_in_s,_p_and_d": {"r²SCAN": "0.019 0.028 0.010", "LAK": "0.017 0.029 0.010", "HSE06": "0.022 0.029 0.010"}, "isotropic_coupling_MHz": {"r²SCAN": 544, "LAK": 469, "HSE06": 587}, "principal_values_MHz": {"r²SCAN": [508, 510, 614], "LAK": [430, 431, 545], "HSE06": [549, 550, 664]}}, {"nucleus": "¹⁷O of atom 96", "neighbours_(and_how_many_O_each_metal_has)": "Zn at 1.91 Å (4 O), Zn at 1.97 Å (4 O), In at 2.15 Å (5 O), In at 2.36 Å (6 O)", "from_the_defect_Å": 2.5, "in_the_perfect_film": "Ga at 1.88 Å (4 O), Zn at 1.97 Å (4 O), Zn at 2.04 Å (4 O), In at 2.41 Å (6 O)", "moved_from_there_Å": 1.55, "spin_in_s,_p_and_d": {"r²SCAN": "0.003 0.041 0.000", "LAK": "0.003 0.042 0.000", "HSE06": "0.003 0.038 0.000"}, "isotropic_coupling_MHz": {"r²SCAN": -23.4, "LAK": -25.0, "HSE06": -23.7}, "principal_values_MHz": {"r²SCAN": [-15.4, -15.5, -39.4], "LAK": [-17.2, -17.3, -40.7], "HSE06": [-16.0, -16.1, -39.1]}}, {"nucleus": "¹⁷O of atom 121", "neighbours_(and_how_many_O_each_metal_has)": "Ga at 1.83 Å (3 O), In at 2.11 Å (6 O), In at 2.14 Å (4 O)", "from_the_defect_Å": 2.7, "in_the_perfect_film": "Ga at 1.82 Å (4 O), In at 2.13 Å (6 O), In at 2.17 Å (6 O)", "moved_from_there_Å": 0.21, "spin_in_s,_p_and_d": {"r²SCAN": "0.004 0.036 0.000", "LAK": "0.004 0.039 0.000", "HSE06": "0.004 0.036 0.000"}, "isotropic_coupling_MHz": {"r²SCAN": -33.4, "LAK": -35.6, "HSE06": -34.6}, "principal_values_MHz": {"r²SCAN": [-26.1, -26.2, -48.0], "LAK": [-28.1, -28.3, -50.3], "HSE06": [-27.1, -27.3, -49.3]}}, {"nucleus": "¹¹⁵In of atom 8", "neighbours": "O at 2.07, 2.09, 2.14, 2.24 and 2.28 Å; nearest metal In at 3.23 Å", "from_the_defect_Å": 2.23, "in_the_perfect_film": "O at 2.08, 2.15, 2.16, 2.22, 2.24 and 2.31 Å; nearest metal Zn at 3.05 Å", "moved_from_there_Å": 0.09, "spin_in_s,_p_and_d": {"r²SCAN": "0.002 0.005 0.006", "LAK": "0.000 0.004 0.007", "HSE06": "0.003 0.005 0.006"}, "isotropic_coupling_MHz": {"r²SCAN": 50.1, "LAK": -1.9, "HSE06": 64.1}, "principal_values_MHz": {"r²SCAN": [38.6, 41.2, 70.5], "LAK": [-11.7, -13.6, 19.6], "HSE06": [51.6, 53.6, 87.1]}}, {"nucleus": "¹¹⁵In of atom 24", "neighbours": "O at 2.02, 2.06, 2.14, 2.15 and 2.25 Å; nearest metal In at 3.26 Å", "from_the_defect_Å": 4.81, "in_the_perfect_film": "O at 2.01, 2.04, 2.14, 2.15 and 2.26 Å; nearest metal In at 3.30 Å", "moved_from_there_Å": 0.11, "spin_in_s,_p_and_d": {"r²SCAN": "0.003 0.002 0.001", "LAK": "0.003 0.002 0.001", "HSE06": "0.003 0.002 0.001"}, "isotropic_coupling_MHz": {"r²SCAN": 81.2, "LAK": 68.9, "HSE06": 72.5}, "principal_values_MHz": {"r²SCAN": [78.9, 79.2, 85.6], "LAK": [66.4, 66.6, 73.7], "HSE06": [70.2, 70.5, 76.7]}}], "ESR_pattern's_standard_deviation_mT": {"whole": {"r²SCAN": 238.7, "LAK": 236.4, "HSE06": 252.8}, "without_the_nucleus_that_adds_most": {"r²SCAN": 58.2, "LAK": 49.8, "HSE06": 62.2}}, "run_times": ["r²SCAN single point with spin, and hyperfine couplings, in VASP (168 atoms): 2,564 s on 16 vCPUs (AMD EPYC).", "LAK single point with spin, and hyperfine couplings, in VASP (168 atoms): 1,910 s on 16 vCPUs (Intel Xeon).", "HSE06 single point with spin, and hyperfine couplings, in VASP (168 atoms): 4,624 s on 32 vCPUs (AMD EPYC)."]}